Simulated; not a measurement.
{"formula": "Y2TiIr2", "space_group": "C2/c", "property": "plasma frequency and Fermi velocity", "method": {"name": "r²SCAN", "program": "The DFT code and BoltzTraP2 26.3.1", "known_error": "In our tests on 28 metals, its plasma frequencies missed the measured ones by 13% in the median and were mostly too high, most of all in the magnets Fe and FeSn, at 1.7 and 2.6 times the measured."}, "notes": ["BoltzTraP2 interpolated the bands from 2076 irreducible k-points. The sums over the Fermi surface are at 300 K, without spin–orbit coupling. The plasma frequency is Drude's, unscreened. All electrons are taken to have one mean free path λ, which isn't calculated. Correlations that make electrons heavier are left out."], "structure": {"cell": {"a": 10.052, "b": 5.658, "c": 7.596, "beta": 102.42}, "sites": [["Y", "8f", 0.1464, 0.1332, 0.1456], ["Ti", "4e", 0, 0.6039, 0.25], ["Ir", "8f", 0.1338, 0.3576, 0.5003]], "relaxed_in": "r²SCAN", "starting_structure": "a calculated one from the Alexandria database"}, "values": {"plasma_frequency_eV": 2.33, "rms_fermi_velocity_1e5_m_per_s": 2.22, "resistivity_times_mean_free_path_1e-16_ohm_m2": 21.6, "lowest_plasma_frequency_eV": 2.08, "highest_plasma_frequency_eV": 2.73, "resistivity_times_mean_free_path_along_best_axis_1e-16_ohm_m2": 16.1, "resistivity_times_mean_free_path_along_worst_axis_1e-16_ohm_m2": 26.5}, "ground_state": {"method": "r²SCAN", "program": "dft", "energy_above_hull_meV_per_atom": 25, "magnetic_order": "none"}, "notes_on_the_results": {"notes": ["The plasma frequency is 2.73 eV at 4° from a, 2.13 along b and 2.08 at 4° from the normal to the ab plane, with a root mean square of 2.33. On their own k-mesh, these sums have 0.89 states per eV and atom at the Fermi level.", "The resistivity times λ is 16.1 × 10⁻¹⁶ Ω m² at 2° from a, 25.7 at 2° from the normal to the ab plane and 26.5 along b, with a harmonic mean of 21.6."]}, "run_times": {"this_property": ["r²SCAN single point with band energies, 11 runs (10 atoms, 240 k-points): from 11 s (bands at 114 k-points) to 30 s (bands at 320 k-points) on 16 vCPUs (AMD EPYC), summing to 3.4 min.", "BoltzTraP2, band interpolation and Boltzmann transport, 4 runs (10 atoms, 9 bands): from 3 s (114 irreducible k-points) to 18 s (2,076 irreducible k-points) on 4 vCPUs (AMD EPYC), summing to 29 s.", "Together these used 56 vCPU-minutes."]}}